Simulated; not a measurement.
{"formula": "Co3Ga4", "space_group": "C2/m", "property": "electric field gradients and quadrupole couplings", "method": {"name": "r²SCAN", "program": "dft", "known_error": "In our tests on 74 crystals, none a known magnet or with a U, 83 quadrupole couplings lay typically 10% from the measured ones, but small ones can be far off, and in four salts with nearly degenerate d orbitals Fe's Mössbauer splittings were mostly 1.6 to 3 times too large."}, "notes": ["The gradients are for atoms at rest. Vzz is the tensor's principal value of largest size. A coupling is the size of eQVzz/h, for the isotope's tabulated quadrupole moment Q (Stone, IAEA, INDC(NDS)-0833, 2021). A site's number counts its element's sites in the structure's order.", "The gradients are those of the magnetic state, whose order, uneven filling of the orbitals or slight distortion can give a site a gradient or an asymmetry that the structure's symmetry forbids. Where it makes a site's atoms differ, the largest is given. An NQR line leaves out the hyperfine field of that order, which would split it.", "The remaining notes are on the crystal's structure and ground state.", "r²SCAN puts the magnetic metals Cr, Fe and Co too low in energy beside many of their compounds, so one that has been made can seem unstable, most of all where that element is among its competing phases.", "r²SCAN can give a metal moments that are too large, or that the real one lacks, and can choose the wrong order."], "caution": "Some of these results are doubtful; see the notes after them.", "structure": {"cell": {"a": 9.783, "b": 7.566, "c": 7.775, "beta": 106.39}, "sites": [["Co", "2a", 0, 0, 0], ["Co", "4i", 0.2287, 0, 0.6192], ["Co", "4i", 0.5077, 0, 0.3212], ["Co", "8j", 0.1429, 0.1971, 0.8568], ["Ga", "4i", 0.028, 0, 0.3398], ["Ga", "4i", 0.282, 0, 0.0865], ["Ga", "8j", 0.1058, 0.2933, 0.1559], ["Ga", "8j", 0.1488, 0.3122, 0.5642]], "relaxed_in": "r²SCAN", "starting_structure": "a guess, made by putting other elements into another crystal's structure, and relaxing or resizing it with learned potentials"}, "values": {"sites": {"Co1": {"Vzz_1e21_V_per_m2": -2.94, "asymmetry": 0.31, "isotope": "59Co", "quadrupole_coupling_size_MHz": 29.9, "highest_NQR_line_MHz": 6.34}, "Co2": {"Vzz_1e21_V_per_m2": 2.68, "asymmetry": 0.6, "isotope": "59Co", "quadrupole_coupling_size_MHz": 27.3, "highest_NQR_line_MHz": 5.62}, "Co3": {"Vzz_1e21_V_per_m2": -2.58, "asymmetry": 0.5, "isotope": "59Co", "quadrupole_coupling_size_MHz": 26.2, "highest_NQR_line_MHz": 5.47}, "Co4": {"Vzz_1e21_V_per_m2": -2.56, "asymmetry": 0.35, "isotope": "59Co", "quadrupole_coupling_size_MHz": 26.0, "highest_NQR_line_MHz": 5.51}, "Ga1": {"Vzz_1e21_V_per_m2": -10.1, "asymmetry": 0.17, "Vzz_axis": "towards a neighbouring Co", "isotope": "69Ga", "quadrupole_coupling_size_MHz": 41.9, "highest_NQR_line_MHz": 21.1}, "Ga2": {"Vzz_1e21_V_per_m2": 15.9, "asymmetry": 0.15, "Vzz_axis": "at 85° to its shortest bond (to Co)", "isotope": "69Ga", "quadrupole_coupling_size_MHz": 65.6, "highest_NQR_line_MHz": 32.9}, "Ga3": {"Vzz_1e21_V_per_m2": 13.9, "asymmetry": 0.22, "Vzz_axis": "at 83° to its shortest bond (to Co)", "isotope": "69Ga", "quadrupole_coupling_size_MHz": 57.6, "highest_NQR_line_MHz": 29.0}, "Ga4": {"Vzz_1e21_V_per_m2": 12.5, "asymmetry": 0.39, "Vzz_axis": "at 87° to its shortest bond (to Co)", "isotope": "69Ga", "quadrupole_coupling_size_MHz": 51.5, "highest_NQR_line_MHz": 26.4}}}, "ground_state": {"method": "r²SCAN", "program": "dft", "energy_above_hull_meV_per_atom": 34, "magnetic_order": "ferromagnetic"}, "notes_on_the_results": {"notes": ["By Löwdin's projections, Ga2's p orbital along the axis of Vzz holds 0.56 electrons, and the two across it 0.88 each on average; Ga3's p orbital along the axis of Vzz holds 0.56 electrons, and the two across it 0.87 each on average; Ga4's p orbital along the axis of Vzz holds 0.58 electrons, and the two across it 0.83 each on average. These counts move charge from anions to cations, so they compare only between sites with like neighbours, and to about 0.03 electron. In our tests such counts followed large changes of a gradient, but not always those of about 10%.", "At Co1, Co2, Co3 and Co4, a coarser mesh of k-points may change the gradient by up to a quarter, or by 0.04 × 10²¹ V/m² where it is small."]}, "run_times": {"this_property": ["r²SCAN single point with electric field gradients, 2 runs (21 atoms, spin-polarised): 2.1 min (320 k-points) and 4.8 min (784 k-points) on 16 vCPUs (AMD EPYC).", "r²SCAN single point (21 atoms, 384 k-points, spin-polarised): 3.5 min on 16 vCPUs (AMD EPYC).", "Together these used 2.8 vCPU-hours."]}}